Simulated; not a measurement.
{"property": "core-level binding energies and their shifts (XPS)", "surface": "bare Si(100), with buckled dimers (p(2×2))", "species": "SiMe2Cl2 (dichlorodimethylsilane), adsorbed whole. 1 of its Cl is bonded to 1 Si of the surface.", "structure_from": "r²SCAN+rVV10 in our DFT code relaxed it, after a search with a learned potential. It's the lowest structure found in which the adsorbate stays whole, but the search also met a lower product of a reaction. In that functional it lies at -0.60 eV from the clean slab and the free adsorbate.", "series": ["Core levels after adsorption of the methylchlorosilanes on bare Si(100), with buckled dimers (p(2×2)), changing the number of Cl", "Core levels after adsorption of SiMe2Cl2 on Si(100), changing how the surface is ended"], "slab": "The slab was cut from the bulk crystal, with 7 atomic layers and an H-capped back. The lowest 2 layers and their H are held. Here its cell has 57 Si, 22 H, 2 C and 2 Cl in all, on 1.18 nm², which makes 0.85 of the added species per nm². The p(2×2) buckling stands in for the real face's closely related c(4×2).", "definition": "A binding energy is the energy that takes one electron out of that atom's core shell, with the other electrons relaxed and the nuclei held, as in the main line of an X-ray photoelectron spectrum (XPS). It counts from the clean face's vacuum level, with the substrate's own lines held where they are on the clean face, as spectra are aligned in practice. A measured spectrum counts from the sample's Fermi level, and so lies several eV lower, so it's the distances between the lines here, the substrate's included, that compare with one. A shift is this line less the other, so that a positive one is a higher binding energy. Its initial-state part is the change in the depth of the shell's Kohn–Sham level without a hole, and its final-state part is the rest, which is negative where the hole is better screened. Satellites, multiplets and vibrations are left out.", "method": "Plane-wave PAW DFT in VASP 6.6.1, in r²SCAN, HSE06 and PBEsol, all on that one structure, with a cutoff of 450 eV, real-space projectors, Gaussian smearing of 0.05 eV, a shifted 2×2 mesh, and the Coulomb kernel cut off across the vacuum. The PAW files are Si_GW, H, C and Cl_GW. Each energy is the difference of two self-consistent total energies, with and without the hole (ΔSCF). The hole is spherical and has no spin, and the rest of the core is frozen. The runs have no spin. The electron leaves the slab. Our own classical correction turns the thin slab, with a hole in every cell, into a thick solid with one hole. It treats the hole as a charge in a layered dielectric (after Komsa and Pasquarello, Phys. Rev. Lett. 110, 095505, 2013), whose permittivity is the slab's own answer to a field in r²SCAN. With a hole the bands' fillings are held, with few or no empty bands, so VASP's warnings of too few bands and of their order are expected. The energy is minimised until a step gains under 3 meV, or for at most 16 steps (twice, if those still gain over 30), in PBEsol from the ground state's orbitals, and then in each other functional from the last one's. That aims at the state which grows out of the ground state, though where the hole pulls an empty level down, electrons can drift into it. HSE06 took one point of that mesh, plus r²SCAN's change from there to the whole mesh. Charges are Bader's, from critic2, and count the hole's own. They're only a rough guide to a shift, since a hole makes its atom's basin swell, and the border between two atoms of one element moves easily. So a species' gain of Bader electrons overstates what the hole draws from the slab, most of all where its atom is bonded to the surface. A bond here is a distance within about 0.4 Å of the sum of two covalent radii.", "scale": "The calculation gives only differences, so each functional is made to match one measured line of each element, which no shift depends on: Si 2p3/2 at 107.1 eV in SiH4 gas (our estimate from the 107.3 eV that Ozaki et al., 2016 give for Si 2p, which we take for the doublet's centre); Cl 2p3/2 at 207.39 eV in HCl gas (as given by Beach, 1985); C 1s at 290.84 eV in CH4 gas (as given by Wang and Chong, 2025).", "known_errors": "Our lab check was on bare and ended faces of Si, Ge, diamond and SiC, small organic molecules on Si and Ge, and bare III–V faces. r²SCAN missed 31 measured shifts between two lines of one element in one sample by 0.12 eV on average, or 25% of their mean size (HSE06 by 0.12 eV and PBEsol by 0.14 eV), and by 0.6 at most, and had the right sign in 24 of the 25 of 0.2 eV or more. It missed 6 distances between lines of unlike elements by 0.17 eV on average, or 0.06% (HSE06 by 0.16 eV and PBEsol by 0.24 eV), and by 0.3 at most. In a change of those from one species or surface to another it missed by 0.23 eV, or 25% of the changes' mean size. That met our own marks. It had no case like this one, with such a species on this sort of substrate, so these values' errors may be larger. On the molecules by which we chose the PAW files, r²SCAN's shifts differed on average from those of all-electron PySCF, whose whole core relaxes, by 0.18 eV for Si (7%; 6 molecules; 0.11 eV in the final-state part alone), 0.09 eV for Cl (3%; 7 molecules; 0.03 eV in the final-state part alone) and 0.05 eV for C (1%; 10 molecules; 0.03 eV in the final-state part alone). In tests on a few insulators and semiconductors, a line moved by 0.03 eV on average and 0.16 at most with the holes twice as far apart, at the same coverage (21 holes, in PBEsol); by 0.03 eV on average and 0.10 at most with a thicker slab (9 holes, in PBEsol); by 0.01 eV on average and 0.08 at most with a finer k-mesh (15 holes, in PBEsol); by 0.03 eV on average and 0.13 at most with a cutoff of 600 eV and exact projectors (9 holes, in r²SCAN). No shift of a surface species from a free molecule was checked against measurements, and such a one also has the error of the face's vacuum level. The lines are for this coverage, and include the field of the species in the other cells. In three PBEsol tests outside metals, a quarter of the coverage moved a line by 0.14 to 0.37 eV, or 14 to 27% of the species' change to the vacuum level. A line also depends on its structure: bonds 0.02 Å shorter moved one molecule's Hf 4f by 0.22 eV.", "substrate": {"about": "Its own lines are of a hole on one atom near the clean slab's middle, which is only 4 Å under its outermost atoms, moved by their initial-state shifts to the mean of that element's atoms there.", "binding_energy_eV": {"Si 2p3/2": {"r²SCAN": 104.24, "HSE06": 104.29, "PBEsol": 104.34}}, "standard_deviation_of_those_atoms'_levels_in_r²SCAN_eV": {"Si": 0.17}, "electronic_permittivity_in_the_slab's_middle_in_r²SCAN": 12.8, "change_of_the_vacuum_level_from_the_clean_face's_in_r²SCAN_eV": -0.76}, "lines": [{"line": "Si 2p3/2", "atom": "Si1", "which_is": "Si in SiMe2Cl2, bonded to 2 C and 2 Cl", "atoms_like_it_with_itself": 1, "bond_lengths_ang": {"C": [1.84, 1.84], "Cl": [2.05, 2.14]}, "height_over_the_clean_face's_outermost_heavy_atom_ang": 3.3, "doubt": "Its energy was slow to settle, probably as electrons drifted into a level that the hole pulls down. So every functional's value may include some or all of that transfer, and a measured line may be split, or lie higher. ", "binding_energy_eV": {"r²SCAN": 107.72, "HSE06": 107.79, "PBEsol": 107.52}, "shifts": [{"from": "the substrate's own line", "eV": {"r²SCAN": 3.47, "HSE06": 3.49, "PBEsol": 3.18}, "initial-state_part_in_r²SCAN_eV": 1.96, "final-state_part_in_r²SCAN_eV": 1.51}, {"from": "free SiMe2Cl2's Si bonded to 2 C and 2 Cl", "eV": {"r²SCAN": -0.34, "HSE06": -0.33, "PBEsol": -0.46}, "initial-state_part_in_r²SCAN_eV": 1.23, "final-state_part_in_r²SCAN_eV": -1.57}], "in_r²SCAN": {"bader_charge_without_and_with_the_hole_e": [2.81, 1.92], "species'_gain_of_bader_electrons_with_the_hole": 0.23, "correction_for_the_hole's_images_already_included_eV": 3.12}}, {"line": "Cl 2p3/2", "atom": "Cl2", "which_is": "Cl in SiMe2Cl2, bonded to Si, and to Si of the surface", "atoms_like_it_with_itself": 1, "bond_lengths_ang": {"Si": [2.14], "surface Si": [2.5]}, "height_over_the_clean_face's_outermost_heavy_atom_ang": 1.6, "binding_energy_eV": {"r²SCAN": 205.53, "HSE06": 205.5, "PBEsol": 205.39}, "shifts": [{"from": "free SiMe2Cl2's Cl bonded to Si", "eV": {"r²SCAN": -0.29, "HSE06": -0.31, "PBEsol": -0.41}, "initial-state_part_in_r²SCAN_eV": 1.96, "final-state_part_in_r²SCAN_eV": -2.25}], "in_r²SCAN": {"bader_charge_without_and_with_the_hole_e": [-0.75, -0.07], "species'_gain_of_bader_electrons_with_the_hole": 0.18, "correction_for_the_hole's_images_already_included_eV": 2.88}}, {"line": "C 1s", "atom": "C3", "which_is": "C in SiMe2Cl2, bonded to 3 H and Si", "atoms_like_it_with_itself": 2, "bond_lengths_ang": {"H": [1.09, 1.09, 1.09], "Si": [1.84]}, "height_over_the_clean_face's_outermost_heavy_atom_ang": 3.3, "binding_energy_eV": {"r²SCAN": 289.89, "HSE06": 289.89, "PBEsol": 289.85}, "shifts": [{"from": "free SiMe2Cl2's C bonded to 3 H and Si", "eV": {"r²SCAN": -0.64, "HSE06": -0.66, "PBEsol": -0.72}, "initial-state_part_in_r²SCAN_eV": 0.88, "final-state_part_in_r²SCAN_eV": -1.52}], "in_r²SCAN": {"bader_charge_without_and_with_the_hole_e": [-0.77, -1.47], "species'_gain_of_bader_electrons_with_the_hole": 0.13, "correction_for_the_hole's_images_already_included_eV": 3.17}}, {"line": "Cl 2p3/2", "atom": "Cl4", "which_is": "Cl in SiMe2Cl2, bonded to Si", "atoms_like_it_with_itself": 1, "bond_lengths_ang": {"Si": [2.05]}, "height_over_the_clean_face's_outermost_heavy_atom_ang": 4.8, "binding_energy_eV": {"r²SCAN": 205.72, "HSE06": 205.7, "PBEsol": 205.61}, "shifts": [{"from": "free SiMe2Cl2's Cl bonded to Si", "eV": {"r²SCAN": -0.1, "HSE06": -0.11, "PBEsol": -0.21}, "initial-state_part_in_r²SCAN_eV": 1.15, "final-state_part_in_r²SCAN_eV": -1.25}], "in_r²SCAN": {"bader_charge_without_and_with_the_hole_e": [-0.76, 0.02], "species'_gain_of_bader_electrons_with_the_hole": 0.16, "correction_for_the_hole's_images_already_included_eV": 3.39}}, {"line": "Si 2p3/2", "atom": "Si5", "which_is": "surface Si bonded to 3 Si, and to Cl of the species", "atoms_like_it_with_itself": 1, "bond_lengths_ang": {"Si": [2.35, 2.35, 2.4], "species Cl": [2.5]}, "height_over_the_clean_face's_outermost_heavy_atom_ang": -0.6, "binding_energy_eV": {"r²SCAN": 105.03, "HSE06": 105.19, "PBEsol": 105.04}, "shifts": [{"from": "the substrate's own line", "eV": {"r²SCAN": 0.78, "HSE06": 0.89, "PBEsol": 0.7}, "initial-state_part_in_r²SCAN_eV": 0.83, "final-state_part_in_r²SCAN_eV": -0.05}], "in_r²SCAN": {"bader_charge_without_and_with_the_hole_e": [-0.17, -0.84], "correction_for_the_hole's_images_already_included_eV": 2.44}}], "agreement_of_the_functionals": {"shifts_whose_sign_they_agree_on": 5, "shifts_whose_sign_they_disagree_on": 0, "other_shifts_within_0.1_eV_of_zero_in_one_or_more": 1, "their_mean_span": "0.16 eV, or 17% of the shifts' mean size"}, "clean_face's_top_atoms'_binding_energies_in_r²SCAN_eV": ["Si bonded to 3 Si, 0.0 Å deep: 103.74", "Si bonded to 4 Si, 1.5 Å deep: 104.27", "Si bonded to 3 Si, 0.7 Å deep: 104.46"], "structure": {"about": "In Å, with z along the outward normal. The atoms with lines are numbered, and the rest of the species and the slab's nearest atoms follow.", "cell_ang": [[10.872, 0.0, 0.0], [0.0, 10.872, 0.0], [0.0, 0.0, 25.0]], "atoms": ["Si1 0.00 0.00 0.00", "Cl2 0.88 -0.89 -1.74", "C3 -1.78 -0.45 0.01", "Cl4 0.98 -0.97 1.52", "Si5 -0.03 0.02 -3.88", "C 0.44 1.78 0.00", "H -0.07 2.29 -0.82", "H 0.14 2.24 0.94", "H 1.52 1.92 -0.13", "H -2.23 -0.13 0.95", "H -1.92 -1.53 -0.11", "H -2.29 0.06 -0.81", "Si -0.90 -1.95 -4.81", "Si 1.94 0.89 -4.81", "Si -1.68 1.67 -3.31", "Si -2.11 -0.62 -6.33", "Si 0.61 2.10 -6.33", "Si -3.31 0.74 -4.79", "Si -0.75 3.30 -4.79", "Si 2.87 2.54 -3.35", "Si -2.54 -2.88 -3.35"]}, "run_times": ["the ground state of a slab in VASP, in PBEsol and then r²SCAN, with its answer to a field (83 atoms): 725 s on 16 vCPUs (AMD EPYC).", "the ground state of a slab in VASP, in PBEsol and then r²SCAN and then HSE06 (83 atoms): 708 s on 16 vCPUs (AMD EPYC).", "a core hole of a slab in VASP, in PBEsol and then r²SCAN, 5 runs (83 atoms): 265 to 334 s each on 16 vCPUs (AMD EPYC).", "a core hole of a slab in VASP, in PBEsol and then r²SCAN and then HSE06, 5 runs (83 atoms): 378 to 523 s each on 16 vCPUs (AMD EPYC, Intel Xeon)."]}